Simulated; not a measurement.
{"material": "amorphous SiO₂/largely crystalline HfO₂ with an oxide layer of 50% Ge and 50% Sr, at 3.6×10¹⁴ cations/cm²", "family": "thinner and thicker dipole layers between amorphous silica and largely crystalline hafnia", "design": {"dopant": "Sr", "codopant": "Ge", "share": 50, "cations": 4}, "added_cations_1e14_per_cm2": {"Ge": 1.81, "Sr": 1.81}, "method": "Learned potentials made this structure. NEP89 quenched the two films, and PET-MAD relaxed them, and then, with every mass set to 25 u, melted the middle of the stack at 5000 K, held it at 3200 K for 4.5 ps, cooled it to 1400 K in 9 ps and then to 100 K, and relaxed it. r²SCAN at 500 eV (PAW, Γ point, dipole correction) then relaxed it for up to 12 steps, towards 0.12 eV/Å. Atoms tagged 0 stayed where the potentials put them, and those tagged 2 moved as one body. The undoped stacks' and crystalline oxides' values were calculated beforehand in the DFT code, with the same PAW files. A threshold shift is the vacuum step of a blank, which is the same stack with a layer of HfO₂, less this stack's. The blank's layer has as many cations as this one. What HSE06 adds to the blank is taken from a blank with eight. No cell was tested for whether bonds still join the silica to the hafnia.", "check_against_measurements": "At this dose the method failed its check. With La, Al and Y, mean shifts from the blank were 0.165 V off, where predicting no shift gives 0.166, though the three came out in the measured order. From the stack with no layer, which wasn't the check's zero, they were 0.05 V off. The measured values were interpolated or scaled from other doses, and the other elements and quantities are unchecked at this one. No measured shift was compared for Ge. Measured with Sr alone, in other stacks: the most negative of five caps of unknown dose (Kirsch et al., Applied Physics Letters, 2008), whose shifts were 0.25 to 0.6 V in size (Sivasubramani et al., VLSI Symposium 2007).", "limits": "There is no silicon channel, gate metal or fixed charge, and the layer was put at the interface by hand. The potentials have no explicit long-range electrostatics. PET-MAD's energies favour large dipoles more than r²SCAN's do, so it probably exaggerates differences between layers. The slab's free faces can set its gap. The melt's height is fixed by an assumed volume for each oxide, which the added thickness mostly repeats.", "note": "This is one small glass. Its step scatters from glass to glass by 0.6 to 1.2 V, depending on the layer, so only the mean of many is a prediction. A state's shares are as the DFT code divides it among the atoms, and another division would give other shares.", "zero_of_the_shifts": "The blank only adds HfO₂ to HfO₂, which should shift nothing, yet its vacuum step lies 0.21 ± 0.05 V from that of the stack with no layer, for an unknown cause. So the zero of these shifts is unsure by about that much, and those from the blank were mostly more negative than the measured ones.", "threshold_shift_of_all_cells_V": {"mean": -0.44, "standard_error": 0.072, "cells": 128, "mean_from_the_stack_with_no_layer": -0.226}, "r2SCAN": {"vacuum_step_hafnia_less_silica_eV": -1.952, "slab_gap_eV": 3.942, "highest_filled_state_shares": {"O": 0.95, "Si": 0.04, "Hf": 0.0, "Sr": 0.01, "Ge": 0.0}, "lowest_empty_state_shares": {"O": 0.53, "Si": 0.01, "Hf": 0.17, "Sr": 0.03, "Ge": 0.26}, "threshold_shift_V": 1.289, "largest_force_left_eV_per_angstrom": 0.101, "dopants": {"Ge": {"effective_coordination_number": 3.86, "oxygen_bond_angstrom": 1.775, "share_of_its_oxygens_on_Si": 0.0, "share_of_its_oxygens_on_Hf": 1.0}, "Sr": {"effective_coordination_number": 4.94, "oxygen_bond_angstrom": 2.533, "share_of_its_oxygens_on_Si": 0.08, "share_of_its_oxygens_on_Hf": 0.92}}, "Si_O_Si_bridges": 47, "oxygens_on_one_Si": 2, "O_O_bonds": 0}, "structure_from_the_learned_potentials": {"cell_angstrom": [10.5, 10.5, 28.0], "elements": "O Si Si O Si Si O O O O O O O O Si Si O Si O O Si O Si O O O O O O O O O Si Si Si Si O Si O O O O O O O O O Si Si Si O O Si O Si Si Si O O Si O Si O O O O O O O O Si O O O O Hf O Hf Hf O O Hf O O Hf O O O O O O O O O Hf O O O O Hf Hf O Hf Hf Hf O O Hf O Hf O O Hf Hf Hf O Hf O Hf Hf O Hf O O O O O O O O O O O O Hf O O Hf O O Hf Hf O O O O Sr O Sr O O Ge Ge O", "tags": "0011110101001001111010101000011110000011100111111000010001011110000010012121122121112112222211121212122112222122222112121111111221211112222112121111111111", "positions_angstrom": [[3.792, 8.636, 7.745], [7.759, 6.128, 6.012], [9.799, 1.177, 9.542], [5.504, 9.248, 12.367], [0.058, 8.702, 9.022], [2.09, 9.443, 11.114], [2.529, 9.743, 5.816], [4.08, 5.21, 9.937], [0.84, 8.974, 7.619], [9.629, 7.399, 8.993], [9.82, 1.981, 8.148], [0.315, 0.647, 6.128], [1.096, 8.524, 10.25], [5.934, 2.507, 5.722], [5.158, 8.145, 8.486], [5.703, 0.258, 11.797], [8.156, 3.536, 11.964], [3.186, 1.106, 9.149], [4.392, 1.18, 12.122], [5.305, 6.587, 8.104], [0.864, 1.445, 12.144], [7.894, 6.068, 7.623], [4.934, 5.186, 11.313], [7.062, 10.428, 5.676], [6.293, 2.605, 10.206], [6.581, 5.103, 5.564], [7.075, 1.338, 7.874], [5.059, 8.904, 5.439], [7.426, 7.683, 5.603], [5.006, 8.14, 10.084], [3.055, 8.453, 11.929], [6.022, 0.104, 10.194], [8.086, 5.076, 11.359], [0.003, 4.905, 6.151], [1.467, 10.311, 6.901], [2.9, 5.617, 5.945], [6.392, 8.9, 7.744], [5.436, 4.038, 6.029], [4.324, 3.861, 12.036], [4.68, 6.549, 12.2], [8.463, 1.437, 10.353], [0.161, 3.307, 5.998], [8.515, 2.015, 5.825], [6.497, 5.244, 11.023], [1.322, 10.385, 12.176], [0.458, 1.676, 10.572], [3.094, 2.414, 10.112], [7.483, 2.244, 11.314], [6.076, 1.363, 9.142], [7.073, 1.446, 6.255], [10.377, 5.223, 7.75], [4.625, 1.343, 8.453], [3.629, 8.592, 6.109], [8.814, 5.004, 9.892], [6.535, 8.962, 6.105], [9.963, 1.967, 6.528], [4.356, 5.309, 8.369], [2.145, 2.408, 12.517], [9.2, 5.596, 5.43], [3.536, 2.494, 11.676], [3.032, 10.314, 10.114], [4.598, 8.084, 11.651], [9.759, 10.082, 9.288], [1.372, 5.433, 5.477], [4.016, 4.548, 5.358], [2.956, 5.472, 7.57], [5.168, 4.098, 7.644], [2.117, 0.875, 7.974], [0.337, 9.169, 15.018], [3.246, 7.139, 5.537], [9.157, 5.873, 8.603], [6.926, 1.158, 12.405], [4.3, 7.471, 22.642], [2.602, 9.409, 16.908], [0.802, 10.286, 22.597], [6.063, 0.064, 18.344], [4.252, 9.163, 19.041], [0.802, 3.666, 21.107], [4.302, 8.917, 21.12], [9.384, 1.229, 15.921], [6.054, 5.081, 20.626], [2.673, 5.143, 18.523], [7.783, 3.841, 18.862], [5.916, 8.906, 17.07], [4.301, 3.665, 21.109], [4.265, 6.688, 15.77], [7.985, 1.212, 18.447], [6.054, 10.33, 20.636], [0.801, 5.031, 22.582], [7.799, 10.285, 22.596], [7.804, 5.032, 22.582], [2.552, 5.079, 20.626], [6.27, 1.274, 16.669], [6.062, 4.195, 16.75], [2.527, 0.077, 18.594], [7.799, 2.227, 22.638], [7.591, 6.36, 18.366], [7.799, 7.472, 22.641], [9.533, 9.381, 17.171], [6.05, 6.327, 22.212], [7.795, 7.992, 17.159], [4.299, 2.225, 22.64], [0.802, 8.919, 21.122], [9.861, 2.984, 14.789], [7.689, 2.668, 16.895], [2.552, 2.551, 20.825], [9.552, 7.804, 20.83], [7.801, 8.918, 21.121], [9.55, 10.331, 20.64], [6.037, 5.084, 18.612], [6.05, 7.804, 20.829], [2.551, 10.332, 20.638], [9.55, 6.326, 22.212], [9.55, 1.084, 22.221], [2.551, 6.327, 22.212], [9.772, 6.796, 17.151], [9.469, 5.103, 18.329], [0.801, 2.227, 22.637], [9.728, 0.237, 18.651], [6.051, 1.08, 22.219], [8.097, 8.905, 15.18], [0.864, 8.16, 16.86], [2.596, 4.311, 16.686], [4.206, 1.079, 18.251], [0.8, 4.446, 18.956], [4.486, 4.505, 14.6], [0.903, 1.235, 18.362], [9.55, 2.552, 20.827], [4.305, 10.283, 22.594], [4.571, 6.402, 18.479], [4.302, 5.031, 22.582], [2.209, 6.988, 17.901], [10.243, 1.746, 13.251], [0.805, 9.164, 18.977], [4.062, 7.989, 17.354], [9.552, 5.079, 20.625], [6.049, 2.552, 20.826], [7.8, 3.666, 21.108], [2.552, 7.805, 20.83], [4.296, 3.904, 18.998], [2.475, 5.297, 15.017], [2.551, 1.082, 22.22], [7.708, 9.137, 18.928], [0.801, 7.472, 22.641], [9.546, 3.747, 16.884], [7.065, 6.479, 15.59], [9.499, 6.777, 14.336], [7.977, 3.268, 14.932], [4.263, 2.478, 16.252], [8.716, 6.108, 12.34], [0.746, 4.426, 14.434], [5.618, 5.538, 15.464], [9.397, 10.029, 15.431], [1.494, 6.928, 15.359]]}, "structure_after_r2SCAN": {"cell_angstrom": [10.5, 10.5, 28.0], "elements": "O Si Si O Si Si O O O O O O O O Si Si O Si O O Si O Si O O O O O O O O O Si Si Si Si O Si O O O O O O O O O Si Si Si O O Si O Si Si Si O O Si O Si O O O O O O O O Si O O O O Hf O Hf Hf O O Hf O O Hf O O O O O O O O O Hf O O O O Hf Hf O Hf Hf Hf O O Hf O Hf O O Hf Hf Hf O Hf O Hf Hf O Hf O O O O O O O O O O O O Hf O O Hf O O Hf Hf O O O O Sr O Sr O O Ge Ge O", "tags": "0011110101001001111010101000011110000011100111111000010001011110000010012121122121112112222211121212122112222122222112121111111221211112222112121111111111", "positions_angstrom": [[3.792, 8.636, 7.745], [7.759, 6.128, 6.012], [9.834, 1.199, 9.558], [5.538, 9.251, 12.365], [0.076, 8.7, 9.033], [2.091, 9.463, 11.12], [2.529, 9.743, 5.816], [4.067, 5.22, 9.937], [0.84, 8.974, 7.619], [9.631, 7.405, 8.995], [9.82, 1.981, 8.148], [0.315, 0.647, 6.128], [1.112, 8.508, 10.268], [5.934, 2.507, 5.722], [5.158, 8.145, 8.486], [5.731, 0.258, 11.784], [8.131, 3.562, 11.971], [3.185, 1.115, 9.147], [4.412, 1.173, 12.085], [5.305, 6.587, 8.104], [0.879, 1.489, 12.15], [7.894, 6.068, 7.623], [4.935, 5.2, 11.302], [7.062, 10.428, 5.676], [6.322, 2.608, 10.186], [6.581, 5.103, 5.564], [7.075, 1.338, 7.874], [5.059, 8.904, 5.439], [7.426, 7.683, 5.603], [4.997, 8.162, 10.082], [3.072, 8.497, 11.952], [6.054, 0.105, 10.184], [8.069, 5.092, 11.345], [0.003, 4.905, 6.151], [1.467, 10.311, 6.901], [2.9, 5.617, 5.945], [6.392, 8.9, 7.744], [5.436, 4.038, 6.029], [4.376, 3.853, 12.023], [4.68, 6.566, 12.189], [8.508, 1.451, 10.386], [0.161, 3.307, 5.998], [8.515, 2.015, 5.825], [6.492, 5.274, 10.985], [1.302, 10.412, 12.168], [0.491, 1.733, 10.574], [3.108, 2.426, 10.106], [7.496, 2.256, 11.307], [6.078, 1.366, 9.135], [7.073, 1.446, 6.255], [10.377, 5.223, 7.75], [4.625, 1.343, 8.453], [3.629, 8.592, 6.109], [8.824, 5.007, 9.896], [6.535, 8.962, 6.105], [9.963, 1.967, 6.528], [4.356, 5.309, 8.369], [2.186, 2.415, 12.525], [9.2, 5.596, 5.43], [3.563, 2.5, 11.663], [3.024, 10.326, 10.112], [4.607, 8.103, 11.648], [9.818, 10.101, 9.326], [1.372, 5.433, 5.477], [4.016, 4.548, 5.358], [2.956, 5.472, 7.57], [5.168, 4.098, 7.644], [2.117, 0.875, 7.974], [0.257, 9.353, 14.988], [3.246, 7.139, 5.537], [9.157, 5.873, 8.603], [6.94, 1.168, 12.4], [4.199, 7.677, 22.622], [2.501, 9.568, 16.878], [0.702, 10.491, 22.577], [5.967, 0.247, 18.329], [4.142, 9.333, 19.02], [0.701, 3.872, 21.087], [4.202, 9.123, 21.1], [9.293, 1.38, 15.9], [5.953, 5.286, 20.606], [2.579, 5.332, 18.504], [7.678, 4.02, 18.829], [5.832, 9.09, 17.069], [4.2, 3.871, 21.09], [4.168, 6.868, 15.738], [7.89, 1.391, 18.419], [5.953, 10.536, 20.616], [0.7, 5.237, 22.562], [7.699, 10.491, 22.577], [7.703, 5.238, 22.562], [2.451, 5.285, 20.606], [6.155, 1.46, 16.66], [5.946, 4.367, 16.716], [2.42, 0.241, 18.568], [7.698, 2.433, 22.618], [7.49, 6.535, 18.347], [7.698, 7.678, 22.621], [9.442, 9.533, 17.139], [5.95, 6.533, 22.192], [7.699, 8.151, 17.14], [4.199, 2.431, 22.62], [0.701, 9.125, 21.103], [9.758, 3.107, 14.747], [7.579, 2.848, 16.862], [2.452, 2.756, 20.805], [9.451, 8.01, 20.811], [7.701, 9.124, 21.101], [9.45, 10.537, 20.621], [5.934, 5.258, 18.587], [5.95, 8.01, 20.81], [2.45, 10.538, 20.618], [9.45, 6.532, 22.192], [9.449, 1.29, 22.202], [2.45, 6.533, 22.192], [9.676, 6.953, 17.123], [9.373, 5.264, 18.285], [0.701, 2.433, 22.617], [9.621, 0.396, 18.622], [5.95, 1.286, 22.199], [8.005, 9.059, 15.153], [0.775, 8.32, 16.813], [2.519, 4.499, 16.674], [4.1, 1.243, 18.235], [0.699, 4.628, 18.931], [4.368, 4.673, 14.557], [0.797, 1.392, 18.328], [9.45, 2.758, 20.807], [4.205, 10.489, 22.574], [4.48, 6.582, 18.443], [4.202, 5.237, 22.563], [2.12, 7.167, 17.863], [10.263, 1.833, 13.253], [0.706, 9.344, 18.963], [3.974, 8.168, 17.324], [9.452, 5.285, 20.605], [5.949, 2.758, 20.806], [7.699, 3.872, 21.088], [2.451, 8.011, 20.81], [4.2, 4.093, 18.982], [2.372, 5.454, 14.992], [2.451, 1.288, 22.2], [7.637, 9.329, 18.91], [0.701, 7.677, 22.621], [9.441, 3.92, 16.834], [6.959, 6.643, 15.573], [9.388, 6.955, 14.286], [7.873, 3.4, 14.897], [4.138, 2.637, 16.227], [8.68, 6.134, 12.328], [0.677, 4.52, 14.43], [5.507, 5.708, 15.424], [9.305, 10.184, 15.407], [1.366, 7.072, 15.313]]}, "run_times": ["melt and quench of 2 cells with the learned potential PET-MAD, 64 runs (154 atoms): 1,842 to 5,367 s each on 4 vCPUs (AMD EPYC, Intel Xeon).", "r²SCAN relaxation, 128 runs (154 atoms): 109 to 813 s each on 16 vCPUs (AMD EPYC, Intel Xeon).", "HSE06 single point, 4 runs (154 atoms): 447 to 645 s each on 16 vCPUs (AMD EPYC)."]}